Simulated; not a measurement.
{"formula": "C9H6EuN3O7", "space_group": "P-1", "property": "relaxed structure and formation energy", "method": {"name": "r²SCAN+rVV10", "program": "dft", "known_error": "On molecular and organic crystals with hydrogen in our tests, none with a Hubbard U, it put 14 formation energies 0.1 eV per atom below their measured enthalpies, and made volumes 5% too small, on average. Its competing phases and elements may have used any of our builds. Put on one zero, their energies agreed within 0.13 meV per atom in nine of ten, but about one magnetic run in fifty ended in another state."}, "notes": ["The hull is built from a list of measured and predicted phases of these elements, in the same method. Most of those were relaxed by a learned potential and then loosely by DFT, which in a few left the potential's cell as it was.", "The formation energy leaves out zero-point energy, which matters with so much hydrogen, and in our tests those of compounds rich in N–H bonds lay 0.06 to 0.19 eV per atom below their measured enthalpies.", "An organic compound can lie far above the hull and still keep, since its bonds change only over high barriers.", "The groups are judged by their atoms' distances, and leave out bonds to metals.", "A label such as C1 counts that element's sites, in the structure's order.", "Our list of phases has no other structure of this formula, so none was compared.", "r²SCAN puts Eu's filled 4f levels too high, which narrows the gap of a compound of divalent Eu or closes it, and its volume can be 5% too small. It also binds trivalent Eu too weakly, by about 0.6 eV for each Eu atom beyond its usual error, in our test against measurement.", "Beside the open 4f shell of trivalent Ce, Eu or Yb, the gap in r²SCAN+rVV10 usually opens at the 4f levels, and was 4 to 8 times too narrow in our tests on five oxides.", "r²SCAN+rVV10 can choose the wrong magnetic order, or give one to a crystal that really has none."], "caution": "Some of these results are doubtful; see the notes after them.", "values": {"formation_energy_eV_per_atom": -0.774, "energy_above_hull_meV_per_atom": 178, "cohesive_energy_eV_per_atom": 5.39, "band_gap_eV": 0.25, "gap_is_direct": false, "least_direct_gap_eV": 0.26, "density_g_per_cm3": 2.59, "volume_Å3_per_atom": 10.35, "magnetic_order": "ferromagnetic", "kind_of_order_is_decided_in_this_method": false, "net_moment_μB_per_formula_unit": 6.0, "covalent_groups_of_non_metals_per_formula_unit": {"C7H4N3O2": 1, "C2O4": 1, "H2O": 1}, "dimensions_of_bonding": 2, "is_polar": false, "nearest_neighbours_Å": {"O–H": 0.98, "N–H": 1.03, "C–H": 1.08, "C–O": 1.25, "C–N": 1.31, "C–C": 1.38, "Eu–O": 2.38}, "neighbours": {"Eu": "7 O at 2.38 to 2.46 Å and 1 N at 2.61 Å", "C1 and C3": "1 O at 1.25 to 1.30 Å, 1 N at 1.31 to 1.36 Å and 1 C at 1.45 Å", "C2 and C9": "2 O at 1.25 to 1.26 Å (126° apart) and 1 C at 1.55 Å", "C4": "1 N at 1.35 Å and 2 C at 1.40 and 1.45 Å", "C5": "3 C (2 at 1.40 and 1 at 1.45 Å)", "C6 and C8": "1 H at 1.08 to 1.09 Å and 2 C at 1.38 to 1.40 Å (C–C–C 119°)", "C7": "1 H at 1.09 Å, 1 N at 1.33 Å and 1 C at 1.40 Å (N–C–C 124°)", "O1": "1 C at 1.30 Å and 2 Eu at 2.38 and 2.44 Å", "O2, O4, O5 and O6": "1 C at 1.25 to 1.26 Å and 1 Eu at 2.38 to 2.41 Å", "O3": "1 C at 1.25 Å", "O7": "2 H at 0.98 Å (105° apart) and 1 Eu at 2.46 Å", "N1": "1 C at 1.31 Å and 1 N at 1.35 Å (C–N–N 118°)", "N2": "1 H at 1.03 Å, 1 N at 1.35 Å and 1 C at 1.36 Å (N–N–C 128°)", "N3": "2 C at 1.33 and 1.35 Å (118° apart) and 1 Eu at 2.61 Å", "H1": "1 N at 1.03 Å, facing 1 O at 1.83 Å (N–H···O 162°)", "H2, H3 and H6": "1 C at 1.08 to 1.09 Å", "H4 and H5": "1 O at 0.98 Å, facing 1 O at 1.81 to 1.87 Å (O–H···O 161 to 172°)"}, "shortest_distances_of_other_pairs_Å": {"Eu–Eu": 3.99}, "lowest_mixture_of_other_formulas": [{"formula": "NH4HCO3", "space_group": "Pccn", "share_of_atoms": 0.462, "formation_energy_eV_per_atom": -0.965, "structure_is_from": "the Materials Project"}, {"formula": "C", "share_of_atoms": 0.256}, {"formula": "EuCO3", "space_group": "Pnma", "share_of_atoms": 0.141, "formation_energy_eV_per_atom": -2.442, "structure_is_from": "the Materials Project"}, {"formula": "Eu2(CO3)3", "space_group": "C2", "share_of_atoms": 0.072, "formation_energy_eV_per_atom": -2.217, "structure_is_by_analogy": true}, {"formula": "N2", "space_group": "P4_2/mnm", "share_of_atoms": 0.069, "formation_energy_eV_per_atom": -0.047, "structure_is_from": "the Materials Project"}], "energy_above_that_mixture_meV_per_atom": 178}, "structure": {"cell": {"a": 7.02, "b": 7.93, "c": 10.137, "alpha": 92.49, "beta": 100.06, "gamma": 103.52}, "sites": [["Eu", "2i", 0.214, 0.2104, 0.0804], ["C", "2i", 0.0587, 0.8794, 0.2378], ["C", "2i", 0.093, 0.5507, 0.9741], ["C", "2i", 0.1507, 0.7491, 0.4884], ["C", "2i", 0.166, 0.9999, 0.3534], ["C", "2i", 0.2097, 0.9358, 0.4785], ["C", "2i", 0.3026, 0.0536, 0.5904], ["C", "2i", 0.3075, 0.281, 0.4428], ["C", "2i", 0.3503, 0.2292, 0.5726], ["C", "2i", 0.4957, 0.0424, 0.9326], ["O", "2i", 0.013, 0.9399, 0.123], ["O", "2i", 0.0752, 0.6806, 0.9118], ["O", "2i", 0.1818, 0.6767, 0.5945], ["O", "2i", 0.2478, 0.4945, 0.9989], ["O", "2i", 0.4062, 0.1614, 0.9173], ["O", "2i", 0.4215, 0.0174, 0.1523], ["O", "2i", 0.4663, 0.6008, 0.8001], ["N", "2i", -0.0059, 0.2886, 0.7511], ["N", "2i", 0.0543, 0.6542, 0.3712], ["N", "2i", 0.2179, 0.1706, 0.3352], ["H", "2i", -0.0105, 0.5246, 0.3763], ["H", "2i", 0.3365, 0.0072, 0.6884], ["H", "2i", 0.3465, 0.4177, 0.4245], ["H", "2i", 0.3759, 0.6526, 0.74], ["H", "2i", 0.3904, 0.5523, 0.8685], ["H", "2i", 0.4175, 0.3252, 0.6577]], "relaxed_in": "r²SCAN+rVV10", "before_relaxation": {"source": "a measured one from the Crystallography Open Database", "space_group": "P-1", "cell": {"a": 7.163, "b": 7.909, "c": 10.259, "alpha": 91.37, "beta": 101.83, "gamma": 102.59}, "sites": [["Eu", "2i", 0.2149, 0.206, 0.0752], ["C", "2i", 0.0564, 0.8807, 0.2373], ["C", "2i", 0.0881, 0.5504, 0.9731], ["C", "2i", 0.1465, 0.751, 0.4893], ["C", "2i", 0.1678, 0.9997, 0.3505], ["C", "2i", 0.2095, 0.9366, 0.4769], ["C", "2i", 0.3025, 0.0546, 0.5861], ["C", "2i", 0.3159, 0.2783, 0.434], ["C", "2i", 0.3543, 0.2278, 0.5653], ["C", "2i", 0.4963, 0.0472, 0.9344], ["O", "2i", 0.0111, 0.9426, 0.1203], ["O", "2i", 0.067, 0.681, 0.9112], ["O", "2i", 0.1773, 0.6794, 0.5972], ["O", "2i", 0.2416, 0.4906, 0.9967], ["O", "2i", 0.4049, 0.1652, 0.9191], ["O", "2i", 0.4143, 0.0044, 0.1468], ["O", "2i", 0.4691, 0.6116, 0.8071], ["N", "2i", 0.0012, 0.2855, 0.7508], ["N", "2i", 0.0485, 0.6563, 0.3752], ["N", "2i", 0.2256, 0.1696, 0.3282], ["H", "2i", 0.0125, 0.5462, 0.3813], ["H", "2i", 0.3291, 0.0166, 0.6716], ["H", "2i", 0.3562, 0.3953, 0.4204], ["H", "2i", 0.406, 0.661, 0.755], ["H", "2i", 0.41, 0.56, 0.86], ["H", "2i", 0.4134, 0.3098, 0.6366]]}}, "measured": ["Measured at 102 K: a = 7.163 Å, b = 7.909 Å, c = 10.259 Å, α = 91.37°, β = 101.83° and γ = 102.59° (Ahmad et al., CrystEngComm, 2014; COD 7215073). The relaxed volume is 2.8% smaller. In the measured cell, the relaxed fractional coordinates put every atom but H within 0.13 Å of its measured place, and every H within 0.24 Å. A measured place of H is often rough, above all where it was found with X-rays, which hardly see H and put it too near the atom that it is bonded to."], "notes_on_the_results": {"notes": ["DFT reaches this structure both by itself and after a learned potential has taken the relaxation's first steps. No distortion of lower symmetry was looked for, except any that an order of spins or orbitals brings, so the crystal may be unstable against one.", "The lowest orders that were compared lie within 1 meV per magnetic atom of each other, so in this method the crystal would order only below about 10 K, if at all, unless other pairs of spins couple more strongly.", "Through its 7 O and 1 N, Eu shares an edge with 1 Eu. That count leaves out C.", "The strongest bonds, judged by their lengths, form layers, and the shortest contact between those is O–H at 1.83 Å. Between atoms other than H it is O–O at 2.81 Å.", "The formation energy is relative to distorted bcc Eu (antiferromagnetic in r²SCAN+rVV10), graphite, O₂ molecules, N₂ molecules and H₂ molecules.", "Its Eu has a moment of about 6 μB, which marks it as trivalent, or nearly so. The real trivalent ion has no moment in its ground state, since its orbital moment, which is left out here, cancels its spin. r²SCAN+rVV10 also puts its one empty majority-spin 4f level at or just above the Fermi level, which closes any real gap or makes it far too narrow.", "The magnetic order is undecided, since the lowest states are too close to rank with confidence.", "The band gap is indirect, from the zone-boundary point k = (0.5, 0, −0.5) to a point near k = (0.16, 0.11, −0.17). Both edges of the gap belong to the majority spin. The least direct gap within one spin lies at a point near k = (0.22, 0.12, −0.26). Here k is in the reciprocal axes of the conventional cell."]}, "run_times": {"relaxation_and_ground_state": ["The learned potential PET-OMat, first guess at the structure, which DFT may not use (52 atoms): 28 s on 4 vCPUs (AMD EPYC).", "r²SCAN+rVV10 single point, 23 runs (spin-polarised): from 20 s (52 atoms, 18 k-points) to 74 s (52 atoms, 96 k-points) on 16 vCPUs (AMD EPYC), summing to 13 min.", "r²SCAN+rVV10 relaxation, 5 runs (spin-polarised): from 33 s (52 atoms, 40 k-points, 2 steps) to 2.0 min (52 atoms, 32 k-points, 13 steps) on 16 vCPUs, summing to 7.3 min.", "r²SCAN+rVV10 single point with band energies, 2 runs (52 atoms, 80 k-points, spin-polarised): 76 s (bands at 52 k-points) and 2.5 min (bands at 156 k-points) on 16 vCPUs (AMD EPYC).", "Together these used 6.6 vCPU-hours."]}}